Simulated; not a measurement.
{"material": "Pm-3m TmAu(111) on P6₃/mmc V₂GaC(0001)", "family": "joints between two conductors", "design": {"substrate": "V2GaC", "film": "TmAu", "fit": 1}, "method": "One abrupt interface between two stoichiometric slabs in vacuum, at 0 K, with the film strained to the substrate. Indices are on the axes of each space group's standard setting. Each crystal was relaxed beforehand in r²SCAN+rVV10 in VASP. The learned potential PET-MAD ranked its faces and endings, and with D3 chose the arrangement, and but for magnetic metals and some other magnets set the film's thinning and inner displacements and each slab's far face, which DFT holds as they are. r²SCAN+rVV10 in our DFT code (PAW, 480 eV, dipole correction) relaxed up to 6 Å on each side of the interface, and the same atoms of each slab alone, for up to three pairs of endings. The values are those of the pair with the highest work of separation less the cost of its two cuts, which is the potential's less what the bare slabs gain in DFT.", "check_against_measurements": {"summary": "The works were compared with published values for 30 pairs. The 6 pairs of solid elements, whose values rest on estimated surface energies, were 0.27 J/m² off (root mean square), but the 24 of a metal on a carbide, nitride or boride, mostly measured as liquid drops and then raised by 28% (the median by which the solid metals' calculated surface energies exceed their liquids' measured surface tensions), were 1.3 J/m² too high on average, and their differences hardly beat predicting none (1.15 against 1.26 J/m²). The work functions of 41 faces, nearly all of elements, were 0.31 eV off, and 0.11 eV too low on average. Works between other compounds, and the distance, are unchecked. About a fifth of the library was added after this comparison: most of its magnets, ordered alloys and semimetals, every crystal of over 24 atoms, and those with Pr, Nd or a noble gas.", "properties": {"work of separation": {"bar": "missed, with an error in a change of 1.18 J/m², against a bar of 0.45 and 1.44 for predicting no change", "least_change_taken_as_resolved": "1.45 J/m²"}, "contact potential": {"bar": "missed, with an error in a change of 0.41 eV, against a bar of 0.30 and 0.82 for predicting no change", "least_change_taken_as_resolved": "0.45 eV"}}}, "known_limit": "Where our DFT code holds a lanthanide's 4f shell in the core, it uses pslibrary's PAW files with an added f projector. That projector was set by agreement with VASP, so a repeat in VASP isn't wholly independent.", "warnings": ["The 4f electrons of Tm are held in the core, as for a trivalent atom, by pslibrary's PAW files with an added f projector that was set by agreement with VASP.", "Nothing tests how far the two crystals would react in time, or whether this interface could be grown. Other faces, endings or oxygen contents can give very different values."], "substrate": {"formula": "V2GaC", "space_group": "P6_3/mmc", "lattice_lengths_A": [2.912, 2.912, 12.758], "face": "(0001)", "cells_in_the_ending": 1, "outer_planes_before_relaxing": "V, C at 1.1 Å, V at 2.2 Å", "on_the_relaxed_bare_face": "each element's outermost atom lies at a depth of 0.0 Å for V, 1.0 Å for C and 4.3 Å for Ga", "bare_work_function_eV": 4.87}, "film": {"formula": "TmAu", "space_group": "Pm-3m", "lattice_lengths_A": [3.51, 3.51, 3.51], "face": "(111)", "cells_in_the_ending": 1, "outer_planes_before_relaxing": "Au, Tm at 1.0 Å, Au at 2.0 Å", "on_the_relaxed_bare_face": "each element's outermost atom lies at a depth of 0.0 Å for Au and 0.6 Å for Tm", "note": "The lattice lengths are the unstrained crystal's, and the bare levels the strained film's.", "bare_work_function_eV": 3.66}, "fit": "1 cell of TmAu(111) on 3 of V₂GaC(0001), with [1-10] along [1-100], in 22.0 Å² and 36 atoms; the film is strained by +1.6% and +1.6% in the plane and −1.3% along its normal", "values": {"work_of_separation_J_per_m2": 3.01, "shortest_distance_across_A": 2.71, "contact_potential_eV": -1.21}, "standard_errors": {}, "definitions": {"work_of_separation_J_per_m2": "The energy to part the interface into two relaxed slabs, with the film still strained.", "shortest_distance_across_A": "The shortest distance between an atom of the substrate and one of the film.", "contact_potential_eV": "The film's work function less the substrate's, on the bare faces that join."}, "search": ["the learned potential PET-MAD, with D3's dispersion, relaxed 32 placings of 4 pairs of endings, and has a work of separation of 3.38 J/m² for this one", "V₂GaC ends, before relaxing and in one cell of its face, in V, C at 1.1 Å, V at 2.2 Å", "TmAu ends, before relaxing and in one cell of its face, in Au, Tm at 1.0 Å, Au at 2.0 Å", "the potential has no spin, and was given Y in place of Tm"], "other_endings": ["in the same DFT with TmAu ending in Tm, Au at 1.0 Å, Tm at 2.0 Å, which ranks 0.26 J/m² behind: contact potential −2.12 eV and work of separation 2.75 J/m², with a bare work function of 2.76 eV for TmAu and Au–V nearest across (its joined cell's furthest atom, of Au, moved 0.55 Å; less sure, for a slab that may have changed form)", "in the same DFT with V₂GaC ending in Ga, V at 2.1 Å, which ranks 0.32 J/m² behind: contact potential −0.67 eV and work of separation 2.71 J/m², with a bare work function of 4.33 eV for V₂GaC and Au–Ga nearest across (its joined cell's furthest atom, of Au, moved 0.33 Å)"], "bonding": "shortest distance across 2.71 Å (Au–V, the film's atom first); contacts within 1.17 times their covalent radii and 0.7 Å of both atoms' shortest: Au–V 13.6 per nm² at 2.71–2.73 Å, Tm–V 13.6 per nm² at 3.28 Å", "structure": {"cell_A": [[0.0, 5.044, 0.0], [-4.368, -2.522, 0.0], [0.0, 0.0, 38.4]], "symbols": "Ga V C V Ga V C V Ga V C V Ga V C V Ga V C V Ga V C V Tm Au Tm Au Tm Au Tm Au Tm Au Tm Au", "substrate_atoms": 24, "positions_from_the_learned_potential_A": [[-2.91, 1.69, 7.3], [-1.46, 0.84, 9.38], [-2.91, 0.0, 10.48], [-2.91, 1.68, 11.58], [-1.46, 0.84, 13.68], [-2.91, 1.68, 15.78], [-2.9, 0.01, 16.89], [-1.45, 0.85, 17.98], [-4.37, -0.84, 7.3], [-2.91, -1.68, 9.38], [-0.0, 0.0, 10.48], [-0.0, 1.68, 11.58], [-2.92, -1.68, 13.68], [-4.37, -0.84, 15.78], [-0.0, 5.03, 16.89], [-2.92, -1.68, 17.98], [-1.46, -0.84, 7.3], [-0.0, 3.37, 9.38], [-1.46, 2.52, 10.48], [-1.46, -0.84, 11.58], [-4.37, 0.84, 13.68], [-1.46, 4.2, 15.78], [-1.47, 2.53, 16.89], [-4.36, 0.83, 17.98], [-0.0, 1.69, 31.1], [-2.91, 1.69, 30.12], [-1.45, -0.84, 29.11], [-4.36, -0.84, 28.19], [-2.9, 1.68, 27.05], [-1.45, 4.2, 25.96], [-4.36, -0.84, 24.91], [-2.91, 1.68, 24.04], [-1.46, 4.2, 22.95], [-4.36, -0.84, 21.72], [-2.91, 1.68, 20.73], [-1.46, -0.84, 20.12]], "relaxed_positions_A": [[-2.91, 1.69, 7.3], [-1.46, 0.84, 9.38], [-2.91, 0.0, 10.48], [-2.91, 1.68, 11.58], [-1.46, 0.84, 13.67], [-2.91, 1.69, 15.76], [-2.91, 0.01, 16.88], [-1.47, 0.85, 17.94], [-4.37, -0.84, 7.3], [-2.91, -1.68, 9.38], [-0.0, 0.0, 10.48], [-0.0, 1.68, 11.58], [-2.91, -1.68, 13.67], [-4.37, -0.84, 15.76], [-0.0, 5.04, 16.88], [-2.92, -1.68, 17.94], [-1.46, -0.84, 7.3], [0.0, 3.37, 9.38], [-1.46, 2.52, 10.48], [-1.46, -0.84, 11.58], [-4.37, 0.84, 13.67], [-1.46, 4.21, 15.77], [-1.46, 2.53, 16.88], [-4.36, 0.85, 17.94], [-0.03, 1.68, 30.87], [-2.94, 1.67, 29.88], [-1.48, -0.85, 28.87], [-4.39, -0.85, 27.95], [-2.93, 1.67, 26.81], [-1.48, 4.19, 25.72], [-4.38, -0.85, 24.8], [-2.92, 1.7, 23.9], [-1.46, 4.21, 22.86], [-4.37, -0.84, 21.71], [-2.91, 1.69, 20.76], [-1.46, -0.82, 20.08]], "largest_force_eV_per_A": 0.033}, "run_times": ["structure search with the learned potential PET-MAD and D3 (36 atoms): 76 s on 16 vCPUs (AMD EPYC).", "r²SCAN+rVV10 relaxation of a slab in our DFT code, 7 runs (12 to 36 atoms): 19 to 137 s each on 16 vCPUs (AMD EPYC, Intel Xeon).", "r²SCAN+rVV10 single point of a slab in our DFT code, 7 runs (12 to 36 atoms): 20 to 118 s each on 16 vCPUs (AMD EPYC, Intel Xeon)."]}